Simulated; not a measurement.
{"formula": "CsSmGeSe4", "space_group": "P2_12_12_1", "property": "an insulator's optical gap, which is its quasiparticle gap less the exciton's binding", "method": {"name": "G₀W₀ with the Bethe–Salpeter equation, starting from the crystal as relaxed in r²SCAN+rVV10", "program": "dft", "as_run": ["Optical gap by G₀W₀ and the Bethe–Salpeter equation, in the DFT code, from r²SCAN's states on its structure from r²SCAN+rVV10. Spin–orbit coupling, phonons and the ions' screening are left out."], "by_quantity": ["optical gap: G₀W₀ and the Bethe–Salpeter equation, for the lowest exciton, which may be dark or indirect; estimated for the indirect exciton, with the direct one at 2.91 eV"], "in_general": "The lowest singlet exciton's binding energy is taken off G₀W₀'s gap from r²SCAN, which copper can make 1 eV too low. Spin–orbit coupling, phonons and the ions' screening are left out. The result missed 45 measured optical gaps above 3 eV by 0.4 eV on average, against HSE06's 0.8. It was 0.3 eV too high in d⁰ and f⁰ oxides under 5 eV, probably partly because our basis is incomplete, and averaged 0.3 too low above 5 eV. The DFT code calculates the quasiparticle levels and solves the equation. Our own scripts extrapolate both in k-points and basis, subtract the binding from the gap, and use the Wannier–Mott formula for an exciton that is too wide.", "caveats": ["No parameter was fitted to measurement, but r²SCAN is G₀W₀'s usual start here because it came nearest to measured gaps in tests, which may have included this crystal.", "Our PAW files hold the 4f electrons of Sm in the core, as those of a trivalent ion, so its 4f moments and levels are left out unless a method treats that shell by name."]}, "notes": ["Optical gap by G₀W₀ and the Bethe–Salpeter equation, in the DFT code, from r²SCAN's states on its structure from r²SCAN+rVV10. Spin–orbit coupling, phonons and the ions' screening are left out.", "The 4f electrons of Sm are held in the core, so this is the gap between the other bands, and any 4f level inside it is missed. There is no harder PAW file with that core, so every run has the usual one for Sm."], "structure": {"cell": {"a": 6.713, "b": 7.075, "c": 18.255}, "sites": [["Cs", "4a", -0.0012, 0.0085, 0.0304], ["Sm", "4a", 0.2066, 0.5165, 0.7265], ["Ge", "4a", 0.2113, 0.0186, 0.336], ["Se", "4a", 0.0541, 0.7385, 0.8568], ["Se", "4a", 0.0636, 0.5154, 0.0867], ["Se", "4a", 0.0953, 0.2574, 0.8498], ["Se", "4a", 0.1037, 0.0812, 0.2161]], "relaxed_in": "r²SCAN+rVV10", "starting_structure": "a measured one from the Crystallography Open Database"}, "values": {"optical_gap_by_G₀W₀_and_the_Bethe–Salpeter_equation_in_eV": "2.84 (estimated for the indirect exciton, with the direct one at 2.91 eV)", "energy_of_the_lowest_direct_exciton_by_G₀W₀_and_the_Bethe–Salpeter_equation_in_eV": 2.91, "excess_of_the_least_direct_gap_over_the_band_gap_by_G₀W₀_before_the_exciton_in_eV": 0.07, "binding_energy_of_the_exciton_that_the_optical_gap_counts_in_eV": 0.34, "band_gap_by_G₀W₀_before_the_exciton_in_eV": 3.18, "is_found_to_have_a_dark_or_weak_lowest_exciton_with_no_bright_line_within_0.4_eV_(counted_as_no_if_its_brightness_isn't_calculated)": false}, "notes_on_the_results": {"notes": ["Band gap by G₀W₀: 3.18 eV, indirect, from Γ to the zone-boundary point k = (0.5, 0, 0). The least direct gap is 3.25 eV, at Γ. Here k is in the reciprocal axes of the conventional cell.", "On r²SCAN's bands, all moved by one shift, the equation binds the lowest singlet exciton by 0.35 eV below the least direct gap, with an electronic permittivity of 4.76 in the random-phase approximation, after numerical corrections to the 0.40 and 0.37 eV that meshes of 15 and 24 k-points give. On G₀W₀'s own levels, by a run on a coarse mesh, that becomes 0.34 eV.", "The lowest singlet is weak, with an oscillator strength of about 0.04 per nm³, under the 0.1 that counts as bright. It sets the optical gap all the same, since it can still absorb a little, by itself or with a phonon. The first bright line lies about 146 meV above it.", "Optical gap: 2.84 eV, with a numerical error of about 0.07 eV. That is an estimate of the indirect exciton's energy. Only the direct exciton is calculated, which lies at 2.91 eV, and the indirect one is taken to be bound as strongly. A compact exciton gains less from an indirect gap, so the real edge may lie somewhat higher. Light makes an indirect exciton only with a phonon, so absorption begins weakly."], "on_the_method": {"caveats": ["Optical gap: 2.84 eV, with a numerical error of about 0.07 eV. That is an estimate of the indirect exciton's energy."], "uncertainty_of_the_calculation": {"optical gap": "0.07 eV"}}}, "run_times": {"this_calculation": ["G₀W₀@r²SCAN quasiparticle energies with their ground state, 3 runs (28 atoms): from 30 s (2 k-points, 2,165 bands, 100 eV screening cutoff) to 6.8 min (4 k-points, 2,165 bands, 100 eV screening cutoff) on 16 vCPUs, summing to 8.7 min.", "G₀W₀@r²SCAN quasiparticle energies with their ground state, 3 runs (28 atoms): from 2.6 min (9 k-points, 2,165 bands, 100 eV screening cutoff) to 18 min (2 k-points, 8,450 bands, 260 eV screening cutoff) on 60 vCPUs, summing to 25 min.", "r²SCAN+rVV10 single point with band energies (28 atoms, 12 k-points, bands at 4 k-points): 22 s on 16 vCPUs (Intel Xeon).", "r²SCAN single point (28 atoms, 12 k-points): 26 s on 4 vCPUs (AMD EPYC).", "r²SCAN single point (28 atoms, 50 k-points): 27 s on 16 vCPUs (Intel Xeon).", "r²SCAN single point with band energies, 4 runs (28 atoms): from 16 s (12 k-points, bands at 16 k-points) to 1.8 min (12 k-points, bands at 34 k-points) on 16 vCPUs, summing to 3.9 min.", "r²SCAN DFPT permittivity and Born charges with their ground state (28 atoms, 32 k-points, 256-point k-mesh for the field's response in a reduced basis): 13 min on 16 vCPUs (AMD EPYC).", "BSE@r²SCAN singlet and triplet excitons with their ground state and RPA screening, 4 runs (28 atoms, 24 valence and 10 conduction bands, 696 empty bands in the screening, 50 eV screening cutoff): from 4.1 min (9 k-points) to 40 min (24 k-points) on 16 vCPUs, summing to 65 min.", "BSE@r²SCAN singlet and triplet excitons with their ground state and RPA screening (28 atoms, 9 k-points, 60 valence and 47 conduction bands, 2,272 empty bands in the screening, 110 eV screening cutoff): 19 min on 32 vCPUs (Intel Xeon).", "BSE@G₀W₀@r²SCAN singlet exciton with its quasiparticle energies and ground state (28 atoms, 15 k-points, 24 valence and 10 conduction bands, 1,969 empty bands in the screening, 100 eV screening cutoff): 3.2 h on 16 vCPUs (Intel Xeon).", "Together these used 111 vCPU-hours."]}}